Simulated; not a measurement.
{"formula": "SrV2F6", "space_group": "P-31m", "property": "quasiparticle band gap", "method": {"name": "G₀W₀ from r²SCAN, without phonons or spin–orbit coupling, but for the values that name the coupling", "program": "VASP 6.6.1", "known_error": "In our tests on 16 magnetic insulators of 3d metals, G₀W₀ from r²SCAN missed the measured gap, mostly an optical one, by 0.35 eV on average and by 1.1 at worst, and was usually too narrow."}, "notes": ["The d orbitals of V are filled as in the ground state, but neither r²SCAN nor G₀W₀ has a U.", "Excitations within a partly filled d shell can absorb light far below this gap.", "VASP gives the quasiparticle levels, in the ground state's magnetic order, and our own scripts extrapolate them in k-points and basis and interpolate them between k-points.", "The remaining notes are on the crystal's structure and ground state.", "r²SCAN+U can choose the wrong magnetic order, or give one to a crystal that really has none."], "caution": "Some of these results are doubtful; see the notes after them.", "values": {"band_gap_eV": 4.73, "gap_type": "indirect, but nearly direct", "valence_top_at": "A", "conduction_bottom_at": "Γ", "least_direct_gap_eV": 4.75, "least_direct_gap_at": "Γ", "numerical_error_eV": 0.08, "band_gap_with_spin_orbit_eV": 4.71, "band_gap_in_r²SCAN_eV": 2.1, "quasiparticle_weight_at_valence_top": 0.77, "quasiparticle_weight_at_conduction_bottom": 0.87}, "structure": {"cell": {"a": 5.397, "c": 5.287}, "sites": [["Sr", "1a", 0, 0, 0], ["V", "2d", "1/3", "2/3", 0.5], ["F", "6k", 0.3543, 0, 0.2833]], "relaxed_in": "r²SCAN+U (U = 1 eV on V)", "starting_structure": "a calculated one from the Alexandria database"}, "ground_state": {"method": "r²SCAN+U", "program": "our DFT code", "energy_above_hull_meV_per_atom": 28, "band_gap_eV": 2.64, "magnetic_order": "antiferromagnetic"}, "notes_on_the_results": {"notes": ["Other k-points, in another valley or along a flat band, lie so near an edge in energy that whether the gap is direct is too close to tell.", "By their charge within the atoms' spheres, the states at the top are 80% V d, and those at the bottom 10% F s. At the bottom, most of the charge lies between the spheres. At the k-points that were calculated, the lowest empty level with 35% or more of its charge in d orbitals lies 1.77 eV above the bottom. It has 56% in them, with most on V. In r²SCAN that margin is 1.05 eV. In these runs r²SCAN's own gap is 2.10 eV. The electrons' permittivity ε∞, in the RPA on r²SCAN's orbitals, is 2.2 on the finest mesh. The quasiparticles' weights Z are 0.77 at the top and 0.87 at the bottom.", "Convergence: meshes of 8 and 12 k-points, with the screening and the empty bands cut off at 100 eV, put the two edge states 4.25 eV apart. Extrapolating the mesh changes that by −0.01 eV, and extrapolating the basis by +0.48 eV. These steps are numerical, and only their sum is G₀W₀'s gap. The basis's effect was found on a coarse mesh, with cutoffs of up to 400 eV, and carried to these states by a fit on their orbitals. The gap's numerical error is about ±0.08 eV, mostly from the basis.", "With spin–orbit coupling and the spins along c, the gap is 4.71 eV and the lowest empty d level lies 1.77 eV above the bottom. The shifts are those of like states in self-consistent r²SCAN+U, at the edges' k-points and others near them in energy. That run has a U of 4 eV, starts from the collinear filling of the d orbitals, and tries no other."]}, "run_times": {"this_property": ["Our DFT code, r²SCAN+U single point with band energies (9 atoms, 7×7×7 k-mesh, bands at 2 k-points, spin-polarised): 20 s on 4 vCPUs (Intel Xeon)."]}}